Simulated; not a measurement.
{"formula": "C13H13BrO3S", "space_group": "P-1", "property": "refractive index and optical absorption", "method": {"name": "r²SCAN+rVV10 by independent particles, moved to HSE06's gap, without excitons, local fields, phonons or spin–orbit coupling", "program": "dft", "known_error": "In our tests on three crystals of molecules or rare-gas atoms the refractive index was 6 to 9% too high, partly because their relaxed cells are denser than the measured ones."}, "notes": ["Local fields, which are strong in a molecule or a molecular ion, would lower the index most along its bonds, and can halve the birefringence, though they hardly changed a carbonate's.", "The onsets rest on HSE06's gap, which is too narrow in such crystals, and leave out excitons, which lower a real edge and so take back much of that error, or reverse it. In our two tests, that gap lay 0.3 and 0.4 eV above the measured edge of absorption.", "Coordinates of k are in the reciprocal axes of the conventional cell.", "The remaining notes are on the crystal's structure and ground state.", "In a crystal of molecules, the gap in r²SCAN+rVV10 was typically 35 to 45% narrower than by G₀W₀ in our tests."], "values": {"refractive_index_at_long_wavelengths": 1.77, "electronic_permittivity": 3.12, "refractive_index_at_589_nm": 1.81, "refractive_index_at_589_nm_by_polarisation": {"nearly perpendicular to the ab plane": 1.63, "at 7° from a": 1.82, "at 22° from b": 1.97}, "birefringence_at_long_wavelengths": 0.29, "birefringence_at_589_nm": 0.339, "abbe_number": 24, "onset_of_direct_absorption_at_1_per_μm_eV": 4.4, "onset_above_band_gap_eV": 0.03, "onset_of_direct_absorption_at_10_per_μm_eV": 4.47, "direct_absorption_at_589_nm_per_μm": 0, "efficiency_of_an_ideal_solar_cell_0.5_μm_thick_by_direct_absorption_percent": 0.0}, "structure": {"cell": {"a": 7.313, "b": 9.872, "c": 9.888, "alpha": 98.41, "beta": 101.9, "gamma": 109.57}, "sites": [["C", "2i", 0.0591, 0.155, 0.1399], ["C", "2i", 0.0807, 0.6163, 0.8264], ["C", "2i", 0.086, 0.6228, 0.1846], ["C", "2i", 0.0968, 0.4738, 0.8126], ["C", "2i", 0.1147, 0.4073, 0.1619], ["C", "2i", 0.1132, 0.2511, 0.5394], ["C", "2i", 0.1356, 0.8695, 0.8471], ["C", "2i", 0.1586, 0.7829, 0.1927], ["C", "2i", 0.1889, 0.2964, 0.1438], ["C", "2i", 0.2108, 0.7586, 0.8307], ["C", "2i", 0.2953, 0.3896, 0.6211], ["C", "2i", 0.3033, 0.521, 0.5561], ["C", "2i", 0.3115, 0.8768, 0.3303], ["H", "2i", 0.0267, 0.7298, 0.4655], ["H", "2i", 0.0292, 0.8166, 0.178], ["H", "2i", 0.1101, 0.0642, 0.1279], ["H", "2i", 0.1078, 0.1575, 0.5873], ["H", "2i", 0.1206, 0.2219, 0.4302], ["H", "2i", 0.1748, 0.5519, 0.563], ["H", "2i", 0.2286, 0.8096, 0.1069], ["H", "2i", 0.2958, 0.4923, 0.4436], ["H", "2i", 0.3396, 0.3189, 0.1322], ["H", "2i", 0.3626, 0.7808, 0.8217], ["H", "2i", 0.4331, 0.3675, 0.6253], ["H", "2i", 0.4415, 0.6175, 0.6085], ["H", "2i", 0.4515, 0.0775, 0.4369], ["O", "2i", 0.2167, 0.5536, 0.1691], ["O", "2i", 0.348, 0.0179, 0.3431], ["O", "2i", 0.392, 0.8248, 0.4195], ["S", "2i", 0.3115, 0.4336, 0.8122], ["Br", "2i", 0.3009, 0.0668, 0.8515]], "relaxed_in": "r²SCAN+rVV10", "starting_structure": "a measured one from the Crystallography Open Database"}, "ground_state": {"method": "r²SCAN+rVV10", "program": "dft", "energy_above_hull_meV_per_atom": 183, "magnetic_order": "none"}, "notes_on_the_results": {"notes": ["Every transition is moved up by 0.83 eV, which makes the least direct gap 4.39 eV, as in HSE06. The band gap in HSE06 is 4.37 eV, and without phonons nothing is absorbed between the two.", "The transition across r²SCAN+rVV10's least direct gap, at a point near k = (−0.27, 0.62, 0.04), is weak: its Kane energy 2|p|²/m is 0.19 eV, as a mean over polarisations. The first transition at that point whose mean Kane energy is 1 eV or more lies 0.17 eV higher. But absorption is strong just above that gap, so the transition across the least direct gap doesn't describe the edge.", "Some polarisation reaches 1 per μm at 4.39 eV, and at 4.62 eV all of them do, a spread of 0.23 eV. The first polarisation lies at 8° from b and the last at 49° from a, 81° apart.", "Up to 11 eV, the mean ε₂, smoothed by 0.1 eV, has 5 peaks, of which the lowest in energy and the most prominent are 2.9 at 4.9 eV, 2.5 at 5.9 eV, 1.5 at 6.9 eV and 2.1 at 8.1 eV."]}, "run_times": {"this_property": ["HSE06 single point with band energies (62 atoms, 12 k-points, bands at 8 k-points): 50 s on 32 vCPUs (Intel Xeon).", "r²SCAN+rVV10 single point with independent-particle optics (62 atoms, 36 k-points, 249 bands, k·p interpolation between the k-points): 49 s on 16 vCPUs (AMD EPYC).", "r²SCAN+rVV10 single point with independent-particle optics (62 atoms, 36 k-points, 1 k-point for the optics, 95 empty bands): 32 s on 16 vCPUs (AMD EPYC).", "Together these used 48 vCPU-minutes."]}}